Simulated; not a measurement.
{"formula": "PtInSb", "space_group": "P4/nmm", "property": "optical response and colour of a metal", "method": {"name": "r²SCAN", "program": "dft", "known_error": "In our tests on 21 metals, its reflectance near 633 nm missed the measured one by 4 percentage points in the median, but by 19 to 28 in copper, TiN and AuAl₂, and in an earlier test by 38 in VN."}, "notes": ["The spectrum is that of independent particles, without local fields or spin–orbit coupling. The free electrons' damping isn't calculated, but taken as 0.1 eV. The transitions between bands are smeared by 0.1 eV, and their lifetimes, which would smooth peaks and dips, are left out.", "A reflectance is a flat surface's at normal incidence, and the colour is that of its mirror reflection in daylight. They and ε are means over polarisations. The film is free-standing and has that mean ε, and the sunlight is AM1.5G. The sphere is far smaller than the wavelength, and a value for a range is a mean over photon energy. The dip is the lowest clear local minimum from 390 to 750 nm, and its place is only rough.", "The lowest plasmon is taken as the first energy at which ε₁ rises through zero with an ε₂ under 2, or under 5 if that zero is sharp. The strongest peak of energy loss can lie far higher. Over 8 eV ε₁ often grazes zero, so the plasmon can be many eV wide, and another zero could have counted. Its energy hasn't been tested against measurement."], "structure": {"origin_choice": 2, "cell": {"a": 4.602, "c": 6.433}, "sites": [["Pt", "2c", 0.25, 0.25, 0.2518], ["In", "2a", 0.75, 0.25, 0], ["Sb", "2b", 0.75, 0.25, 0.5]], "relaxed_in": "r²SCAN", "starting_structure": "a calculated one from the Alexandria database"}, "values": {"unscreened_plasma_energy_of_free_electrons_eV": 5.57, "least_unscreened_plasma_energy_over_polarisations_eV": 4.74, "polarisation_of_plasmon_and_onset": "across c", "lowest_plasmon_eV": 13.85, "interband_onset_eV": null, "reflectance_percent": {"450 nm": 53, "550 nm": 47, "633 nm": 52, "650 nm": 53}, "permittivity_at_633_nm": {"ε1": -1.4, "ε2": 16}, "dip_in_reflectance": {"wavelength_nm": 510, "reflectance_percent": 47}, "interband_ε2": {"0.5 eV": 28, "0.75 eV": 37, "1 eV": 27, "1.25 eV": 23, "1.5 eV": 17, "2 eV": 15, "3 eV": 16, "5 eV": 9.3}, "plasmonic_quality_−ε1/ε2_at_633_nm": 0.09, "colour_CIELAB": {"L*": 75, "a*": 5, "b*": -4, "C*": 7}, "sunlight_absorbed_by_an_opaque_piece_percent": 40, "daylight_through_a_10_nm_film_percent": 29, "width_of_hyperbolic_range_eV": 0.0, "absorption_of_a_small_sphere_in_water_um2_per_um3": {"400 to 700 nm": 15, "700 to 1350 nm": 6.1}, "mean_interband_ε2_from_800_to_2500_nm": 26}, "ground_state": {"method": "r²SCAN", "program": "dft", "energy_above_hull_meV_per_atom": 138, "magnetic_order": "none"}, "notes_on_the_results": {"notes": ["The free electrons' plasma energy is 5.57 eV (5.9 across c and 4.7 along c). The plasmon is given for light polarised across c, where the crystal conducts best. That polarisation's ε₁ first rises through zero at 2.14 eV, but with an ε₂ of 13 that is too damped to count as a plasmon. The lowest zero that is sharp, or has little loss, is the plasmon at 13.85 eV.", "Up to 8 eV, the mean ε₂ of the transitions between bands has a local peak of 20 at 2.8 eV. For light polarised across c, the ε₂ of the transitions between bands is already over 1 at 0.3 eV, the lowest energy that is looked at, so no onset is given. A clear window, in which it stays under 1 just above the plasmon, is looked for only where the plasmon lies under 5 eV.", "At 633 nm, by axis, ε is −2.7 + 15i across c and 0.99 + 19i along c.", "The absorption of a small sphere of it in water has no strong, clear peak between 0.5 and 5 eV, but rises to 56 μm² per μm³ by 5 eV. The sphere's plasmon needs ε₁ near −3.5 and a small ε₂.", "From 1.43 eV to 2.14 eV, ε₁ is negative for one polarisation and positive for another, and that is the widest of several such stretches. But to count as hyperbolic it has to be larger in size than ε₂ in both, and no such range is 0.05 eV wide. Within that stretch it comes nearest at 2.05 eV, where ε is −1.6 + 14i across c and 1.9 + 17i along c."]}, "run_times": {"this_property": ["r²SCAN single point with independent-particle optics (6 atoms, 490 k-points, 245-point k-mesh for the optics, 97 bands, k·p interpolation between the k-points): 61 s on 4 vCPUs (Intel Xeon)."]}}